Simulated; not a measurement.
{"subject": "A step of wet etching: the Si–N bond of Si(NHSiH₃)₃–NH₂, attacked in water by HF with HCl, with 3 further water molecules", "context": "The cluster is a free molecule that stands for one site of silicon nitride, with no lattice to hold it. The etchant is met in HF–HCl cleans. Clusters and etchants are crossed systematically, so this needn't be a workable etch, and one step's rate isn't a film's etch rate.", "cluster_smiles": "[SiH3]N[Si:1](N[SiH3])(N[SiH3])[NH2:2]", "etchant_smiles": "[FH:3].Cl", "numbered_atoms": "1 is the centre, 2 leaves it, and 3 or an atom like it attacks. Protons on N, O, S and halogens are free to move, so the names are of the starting forms.", "total_charge": 0, "method": {"search": "A learned potential (OrbMol-v2), with a correction for the solvent that we fitted to DFT, searched at random for the complexes, intermediates and saddles, with protons passing directly or by way of the other molecules. It kept only paths on which the named etchant breaks the named bond, though a water may bind the centre too, and which leave the cluster's other bonds whole. So an attack by another of the molecules, on another bond or on a capping group may be faster. Most of that search ran on a quicker network that we taught to copy the potential, which then refined the lowest. All structures are closed shells, so no path by way of radicals, or of the solid's own electrons and holes, was searched.", "structures_and_vibrations": "B3LYP-D4 in PySCF, in a C-PCM continuum of water with SMD's radii (but at least 2 Å for metals), then converged the lowest candidates, followed each saddle downhill to both its ends by relaxations in short steps, and gave the vibrations, by differences of its forces. Its basis is def2-SVP on H to F, and def2-TZVP on heavier atoms without the main groups' f functions, with diffuse functions on N, chalcogens and halogens. Every structure, vibration and energy here is from DFT or beyond. ", "energies": "Final energies are single points by PySCF, in the def2-TZVPD basis with density fitting, in SMD's continuum of water at 25 °C, with SMD18's radii for Br and I and at least 2 Å for each metal. Elements past Kr have def2's scalar-relativistic core potentials, and there is no other relativity, no spin–orbit coupling and no counterpoise correction. The second continuum is C-PCM, with 1.2 times the van der Waals radii (1.32 Å for H, and at least 2.4 Å for metals) and no surface tensions. The values in a vacuum are on the same structures. There most ions with two or more negative charges don't bind their last electrons, which only the basis holds in. CCSD(T) is a composite estimate of its basis limit in a vacuum, with ωB97M-V's solvation energy added: Hartree–Fock in quadruple zeta, MP2's correlation extrapolated from triple and quadruple zeta (both by PySCF), and Psi4's DLPNO-CCSD(T) less its local MP2 in triple zeta, with its normal cut-offs, but for a tight one on pairs and looser ones on triples. The bases are jun-cc-pV(n+d)Z for H, B to F and Al to Cl, cc-pwCVnZ for the d block, and aug-cc-pwCVnZ less its highest diffuse shell for the heavier p block, with core potentials from Cu on. The d block's outer cores and the heavier p block's d shells are correlated, and other cores are frozen. On 14 small reactions of ours, the local approximation was 0.014 eV (0.6% of their mean size) from canonical CCSD(T) on average, and at most 0.04 eV (3%), and bound every complex a little too weakly.", "charges_and_bond_orders": "Charges, Wiberg's bond orders (both in intrinsic atomic orbitals) and frontier levels are ωB97M-V's in SMD. Atoms are numbered by their lines in that point's own structure, and angles are in degrees.", "free_energies": "A free energy adds to each method's energy the zero-point and thermal terms of a rigid rotor and harmonic oscillator, with Grimme's free-rotor entropy for soft modes, at 1 mol/L. Each state is the lowest arrangement that was found for it, with no symmetry number or entropy of conformers, so values are for one bond. Changes of conformer and of hydrogen bonds, the moves of protons away from an intermediate's centre or within the reactants' and products' complexes, and a metal's uptake of water are all taken to be fast.", "barriers_and_rates": "The barrier is the largest rise in free energy along the path, from the separate reactants, their complex, or any intermediate that is reached before that rise's top. B3LYP-D4, with estimated thermal terms, judges which minima off the path are so reached. But where such a minimum seemed deep enough to raise the barrier, and its way in lay within about 30 kJ/mol of that top, ωB97M-V at 25 °C settles it for all methods. Every method's barrier is along the path that is lowest by ωB97M-V, which needn't be its own lowest. Rates are Eyring's, with no tunnelling or recrossing. The continuum is that of pure water at 25 °C at every temperature, which is a rough stand-in for a hot or concentrated bath, and its own entropy is counted in the energy. Bringing molecules together costs a gas's entropy here, so a barrier from the separate reactants probably grows too fast with temperature, by roughly 15 kJ/mol in 100 K, and these rates give no reliable activation energy."}, "known_errors": "These calculations missed their check against measurements, in every method. On 31 measured rates of molecules in water, ωB97M-V's barriers are 13 kJ/mol (17%) off on average, which is over a hundredfold in rate. It orders 49 of 53 clearly different pairs of molecules' rates rightly, but its differences are about as far off as the measured ones are large. Against 19 etch rates of Si, Ge and their compounds, each taken as one site's barrier, it's 27 kJ/mol (30%) off, and orders only 16 of 21 clear pairs rightly, so it doesn't predict selectivities. Its 22 activation energies are 30 kJ/mol (51%) too low on average. No molecule tested an oxidation, fluoride's attack on Si, or any bond of Si or Ge but Si–O, and nothing tested HfO₂, ZrO₂, a low-k film or any III–V compound but AlN. For Si–N bonds, ωB97M-V's barriers are 38 kJ/mol (40%) too low on average against six etch rates of silicon nitride, and they wrongly make it faster than silica in dilute HF. In our own tests, three new searches in place of the one, with an earlier and less thorough way of following them up, moved 102 barriers by 4 kJ/mol (6%) on average, 13 of them by over 10, and by at most 26. Converging and vibrating the structures again in a triple-zeta basis on every atom moved 21 smaller cases' barriers by 1.2 kJ/mol (1.4%) on average, and by at most 4. The forces leave out the grid's response. Adding it, on a finer grid, moved 34 structures' free energies by 0.3 kJ/mol on average (0.4% of a typical barrier), and by at most 3.", "separate_reactants": {"about": "The zero of every level is the cluster alone at 1 mol/L, and the etchant together with its waters at 1 mol/L, each in the continuum. That leaves out the coming together of Cl⁻, H₃O⁺ and HF from a dilute bath, whose free energy is +45 kJ/mol by ωB97M-V at 1 mol/L, from three waters round each.", "cluster": {"centre": "Si2", "centre's_charge": 1.76, "centre's_neighbours": [{"atoms": "Si2–N1", "group": "NH₂, which leaves", "length_ang": 1.716, "bond_order": 0.82, "charge": -1.05, "hydrogen_bonds_accepted": 0}, {"atoms": "Si2–N3", "group": "NH(Si)", "length_ang": 1.729, "bond_order": 0.73, "charge": -1.2, "hydrogen_bonds_accepted": 0, "angle_from_the_leaving_atom": 116}, {"atoms": "Si2–N5", "group": "NH(Si)", "length_ang": 1.72, "bond_order": 0.76, "charge": -1.19, "hydrogen_bonds_accepted": 0, "angle_from_the_leaving_atom": 109}, {"atoms": "Si2–N7", "group": "NH(Si)", "length_ang": 1.724, "bond_order": 0.75, "charge": -1.2, "hydrogen_bonds_accepted": 0, "angle_from_the_leaving_atom": 110}], "highest_filled_eV": -9.426, "lowest_empty_eV": 0.859}, "etchant_with_its_waters": {"molecules": "Cl⁻ + HF + H₃O⁺ + 2 H₂O", "highest_filled_eV": -9.801, "imaginary_modes_counted_as_real_per_cm": ["38i"]}}, "mechanism": "associative: the centre takes a new group, and the bond breaks afterwards", "lowest_path_found": [{"point": "the reactants' complex", "molecules": "Si₄H₁₅N₄⁺ + HF + Cl⁻ + 3 H₂O", "free_energy_at_25_C_kJ_per_mol": {"ωB97M-V": -33.8, "PBE0-D3(BJ)": -35.3, "r²SCAN-D4": -31.0, "LC-ωPBE-D3(BJ)": -33.9, "ωB97M-V in C-PCM": -41.5}, "energy_without_thermal_terms_by_ωB97M-V_kJ_per_mol": -100.5, "centre": "Si3", "centre's_charge": 1.77, "centre's_neighbours": [{"atoms": "Si3–N8", "group": "NH₃, which leaves", "length_ang": 1.832, "bond_order": 0.56, "charge": -0.8, "hydrogen_bonds_accepted": 0}, {"atoms": "Si3–N2", "group": "NH(Si)", "length_ang": 1.698, "bond_order": 0.82, "charge": -1.19, "hydrogen_bonds_accepted": 0, "angle_from_the_leaving_atom": 107}, {"atoms": "Si3–N4", "group": "NH(Si)", "length_ang": 1.699, "bond_order": 0.81, "charge": -1.19, "hydrogen_bonds_accepted": 0, "angle_from_the_leaving_atom": 107}, {"atoms": "Si3–N6", "group": "NH(Si)", "length_ang": 1.693, "bond_order": 0.83, "charge": -1.2, "hydrogen_bonds_accepted": 0, "angle_from_the_leaving_atom": 106}]}, {"point": "saddle 1", "what": "Between the two ends of its descents, Si3–F9 forms and H35 moves from F9 to O13.", "unstable_mode_per_cm": "106i", "that_mode_mostly_changes": ["Si3–F9", "O13–H35", "F9–H35"], "free_energy_at_25_C_kJ_per_mol": {"ωB97M-V": -15.5, "PBE0-D3(BJ)": -4.9, "r²SCAN-D4": -10.3, "LC-ωPBE-D3(BJ)": -9.8, "ωB97M-V in C-PCM": -15.5}, "energy_without_thermal_terms_by_ωB97M-V_kJ_per_mol": -89.4, "centre": "Si3", "centre's_charge": 1.75, "centre's_neighbours": [{"atoms": "Si3–N8", "group": "NH₃, which leaves", "length_ang": 1.878, "bond_order": 0.53, "charge": -0.78, "hydrogen_bonds_accepted": 0}, {"atoms": "Si3–N2", "group": "NH(Si)", "length_ang": 1.71, "bond_order": 0.81, "charge": -1.18, "hydrogen_bonds_accepted": 0, "angle_from_the_leaving_atom": 99}, {"atoms": "Si3–N4", "group": "NH(Si)", "length_ang": 1.708, "bond_order": 0.82, "charge": -1.17, "hydrogen_bonds_accepted": 0, "angle_from_the_leaving_atom": 97}, {"atoms": "Si3–N6", "group": "NH(Si)", "length_ang": 1.702, "bond_order": 0.79, "charge": -1.2, "hydrogen_bonds_accepted": 0, "angle_from_the_leaving_atom": 102}, {"atoms": "Si3–F9", "group": "F", "length_ang": 2.427, "bond_order": 0.11, "charge": -0.55, "hydrogen_bonds_accepted": 1, "angle_from_the_leaving_atom": 172}], "other_changing_bonds": [{"atoms": "F9–H35", "length_ang": 1.141, "bond_order": 0.4}, {"atoms": "O13–H35", "length_ang": 1.203, "bond_order": 0.42}]}, {"point": "intermediate 1", "what": "an adduct", "molecules": "Si₄H₁₅N₄F + Cl⁻ + H₃O⁺ + 2 H₂O", "free_energy_at_25_C_kJ_per_mol": {"ωB97M-V": -58.1, "PBE0-D3(BJ)": -53.2, "r²SCAN-D4": -59.7, "LC-ωPBE-D3(BJ)": -54.3, "ωB97M-V in C-PCM": -54.4}, "energy_without_thermal_terms_by_ωB97M-V_kJ_per_mol": -144.8, "centre": "Si3", "centre's_charge": 1.75, "centre's_neighbours": [{"atoms": "Si3–N8", "group": "NH₃, which leaves", "length_ang": 1.991, "bond_order": 0.44, "charge": -0.77, "hydrogen_bonds_accepted": 0}, {"atoms": "Si3–N2", "group": "NH(Si)", "length_ang": 1.733, "bond_order": 0.77, "charge": -1.18, "hydrogen_bonds_accepted": 0, "angle_from_the_leaving_atom": 91}, {"atoms": "Si3–N4", "group": "NH(Si)", "length_ang": 1.783, "bond_order": 0.66, "charge": -1.13, "hydrogen_bonds_accepted": 1, "angle_from_the_leaving_atom": 89}, {"atoms": "Si3–N6", "group": "NH(Si)", "length_ang": 1.734, "bond_order": 0.76, "charge": -1.18, "hydrogen_bonds_accepted": 0, "angle_from_the_leaving_atom": 90}, {"atoms": "Si3–F9", "group": "F", "length_ang": 1.741, "bond_order": 0.44, "charge": -0.61, "hydrogen_bonds_accepted": 0, "angle_from_the_leaving_atom": 179}]}, {"point": "saddle 2", "what": "Between the two ends of its descents, H30 moves from O11 to N4.", "unstable_mode_per_cm": "647i", "that_mode_mostly_changes": ["N4–H30", "O11–H30"], "free_energy_at_25_C_kJ_per_mol": {"ωB97M-V": -60.1, "PBE0-D3(BJ)": -56.7, "r²SCAN-D4": -63.6, "LC-ωPBE-D3(BJ)": -57.7, "ωB97M-V in C-PCM": -58.0}, "energy_without_thermal_terms_by_ωB97M-V_kJ_per_mol": -142.5, "note": "By ωB97M-V, with the thermal terms, it lies under a neighbouring minimum, and so is no barrier from that side.", "centre": "Si3", "centre's_charge": 1.75, "centre's_neighbours": [{"atoms": "Si3–N8", "group": "NH₃, which leaves", "length_ang": 1.985, "bond_order": 0.45, "charge": -0.77, "hydrogen_bonds_accepted": 0}, {"atoms": "Si3–N2", "group": "NH(Si)", "length_ang": 1.729, "bond_order": 0.78, "charge": -1.17, "hydrogen_bonds_accepted": 0, "angle_from_the_leaving_atom": 91}, {"atoms": "Si3–N4", "group": "NH(Si)", "length_ang": 1.806, "bond_order": 0.62, "charge": -1.09, "hydrogen_bonds_accepted": 1, "angle_from_the_leaving_atom": 89}, {"atoms": "Si3–N6", "group": "NH(Si)", "length_ang": 1.729, "bond_order": 0.78, "charge": -1.17, "hydrogen_bonds_accepted": 0, "angle_from_the_leaving_atom": 90}, {"atoms": "Si3–F9", "group": "F", "length_ang": 1.737, "bond_order": 0.44, "charge": -0.61, "hydrogen_bonds_accepted": 0, "angle_from_the_leaving_atom": 179}], "other_changing_bonds": [{"atoms": "N4–H30", "length_ang": 1.388, "bond_order": 0.34}, {"atoms": "O11–H30", "length_ang": 1.15, "bond_order": 0.49}]}, {"point": "intermediate 2", "what": "an adduct", "molecules": "Si₄H₁₆N₄F⁺ + Cl⁻ + 3 H₂O", "free_energy_at_25_C_kJ_per_mol": {"ωB97M-V": -82.0, "PBE0-D3(BJ)": -71.8, "r²SCAN-D4": -74.1, "LC-ωPBE-D3(BJ)": -76.9, "ωB97M-V in C-PCM": -86.6}, "energy_without_thermal_terms_by_ωB97M-V_kJ_per_mol": -169.1, "centre": "Si3", "centre's_charge": 1.76, "centre's_neighbours": [{"atoms": "Si3–N8", "group": "NH₃, which leaves", "length_ang": 1.955, "bond_order": 0.47, "charge": -0.77, "hydrogen_bonds_accepted": 0}, {"atoms": "Si3–N2", "group": "NH(Si)", "length_ang": 1.719, "bond_order": 0.81, "charge": -1.17, "hydrogen_bonds_accepted": 0, "angle_from_the_leaving_atom": 91}, {"atoms": "Si3–N4", "group": "NH₂(Si)", "length_ang": 1.864, "bond_order": 0.53, "charge": -0.96, "hydrogen_bonds_accepted": 0, "angle_from_the_leaving_atom": 88}, {"atoms": "Si3–N6", "group": "NH(Si)", "length_ang": 1.72, "bond_order": 0.8, "charge": -1.17, "hydrogen_bonds_accepted": 0, "angle_from_the_leaving_atom": 91}, {"atoms": "Si3–F9", "group": "F", "length_ang": 1.731, "bond_order": 0.45, "charge": -0.6, "hydrogen_bonds_accepted": 0, "angle_from_the_leaving_atom": 176}]}, {"point": "saddle 3", "what": "Between the two ends of its descents, Si3–N8 breaks.", "unstable_mode_per_cm": "77i", "that_mode_mostly_changes": ["Si3–N8"], "free_energy_at_25_C_kJ_per_mol": {"ωB97M-V": -45.6, "PBE0-D3(BJ)": -31.3, "r²SCAN-D4": -33.9, "LC-ωPBE-D3(BJ)": -34.2, "ωB97M-V in C-PCM": -48.0}, "energy_without_thermal_terms_by_ωB97M-V_kJ_per_mol": -118.8, "centre": "Si3", "centre's_charge": 1.83, "centre's_neighbours": [{"atoms": "Si3–N8", "group": "NH₃, which leaves", "length_ang": 2.778, "bond_order": 0.11, "charge": -0.85, "hydrogen_bonds_accepted": 0}, {"atoms": "Si3–N2", "group": "NH(Si)", "length_ang": 1.684, "bond_order": 0.85, "charge": -1.19, "hydrogen_bonds_accepted": 0, "angle_from_the_leaving_atom": 83}, {"atoms": "Si3–N4", "group": "NH(Si)", "length_ang": 1.689, "bond_order": 0.85, "charge": -1.17, "hydrogen_bonds_accepted": 0, "angle_from_the_leaving_atom": 78}, {"atoms": "Si3–N6", "group": "NH₂(Si)", "length_ang": 1.818, "bond_order": 0.58, "charge": -0.96, "hydrogen_bonds_accepted": 0, "angle_from_the_leaving_atom": 76}, {"atoms": "Si3–F9", "group": "F", "length_ang": 1.642, "bond_order": 0.58, "charge": -0.59, "hydrogen_bonds_accepted": 0, "angle_from_the_leaving_atom": 169}]}, {"point": "the products' complex", "molecules": "Si₄H₁₂N₃F + NH₄⁺ + Cl⁻ + 3 H₂O", "free_energy_at_25_C_kJ_per_mol": {"ωB97M-V": -116.7, "PBE0-D3(BJ)": -107.9, "r²SCAN-D4": -108.1, "LC-ωPBE-D3(BJ)": -110.1, "ωB97M-V in C-PCM": -114.3}, "energy_without_thermal_terms_by_ωB97M-V_kJ_per_mol": -183.9, "centre": "Si3", "centre's_charge": 1.83, "centre's_neighbours": [{"atoms": "Si3–N8", "group": "NH₄, which leaves", "length_ang": 4.734, "bond_order": 0, "charge": -0.61, "hydrogen_bonds_accepted": 0}, {"atoms": "Si3–N2", "group": "NH(Si)", "length_ang": 1.701, "bond_order": 0.8, "charge": -1.2, "hydrogen_bonds_accepted": 0}, {"atoms": "Si3–N4", "group": "NH(Si)", "length_ang": 1.706, "bond_order": 0.79, "charge": -1.19, "hydrogen_bonds_accepted": 0}, {"atoms": "Si3–N6", "group": "NH(Si)", "length_ang": 1.699, "bond_order": 0.81, "charge": -1.2, "hydrogen_bonds_accepted": 0}, {"atoms": "Si3–F9", "group": "F", "length_ang": 1.642, "bond_order": 0.58, "charge": -0.58, "hydrogen_bonds_accepted": 1}]}], "barrier": {"at_25_C_kJ_per_mol": {"ωB97M-V": 36.4, "PBE0-D3(BJ)": 40.5, "r²SCAN-D4": 40.2, "LC-ωPBE-D3(BJ)": 42.7, "ωB97M-V in C-PCM": 38.7}, "range_over_the_methods_kJ_per_mol": 6.3, "that_range_as_percent_of_ωB97M-V's_barrier": 17, "by_ωB97M-V_it_runs": "from intermediate 2 to saddle 3", "its_parts_by_ωB97M-V_kJ_per_mol": {"energy_in_a_vacuum": 26.4, "the_continuum": 23.8, "zero_point_energy": -9.8, "thermal_enthalpy": 2.6, "minus_T_times_entropy": -6.6}, "the_same_rise_by_the_structures'_B3LYP-D4_kJ_per_mol": 34.8}, "rates": [{"celsius": 25, "barrier_by_ωB97M-V_kJ_per_mol": 36.4, "log10_of_the_rate_per_second_with_1_mol_per_L_of_etchant_with_its_parts_together": {"ωB97M-V": 6.4, "PBE0-D3(BJ)": 5.7, "r²SCAN-D4": 5.7, "LC-ωPBE-D3(BJ)": 5.3, "ωB97M-V in C-PCM": 6.0}}, {"celsius": 80, "barrier_by_ωB97M-V_kJ_per_mol": 35.5, "log10_of_the_rate_per_second_with_1_mol_per_L_of_etchant_with_its_parts_together": {"ωB97M-V": 7.6, "PBE0-D3(BJ)": 7.0, "r²SCAN-D4": 7.1, "LC-ωPBE-D3(BJ)": 6.7, "ωB97M-V in C-PCM": 7.3}}], "net_reaction": {"about": "That bond's reaction with the neutral reagent, between separate molecules in the continuum with no explicit water, each at 1 mol/L but for water, which is pure. Against eight measured equilibria, ωB97M-V's net reactions are 28 kJ/mol (109%) too favourable for the four in which HF replaces a borate's OH, and 6 (47%) off on average for the rest. Against the NBS tables (Wagman et al., J. Phys. Chem. Ref. Data 11, Suppl. 2, 1982), ωB97M-V in SMD hydrates a lone HF 14 kJ/mol (43%) too weakly, and a water 4 kJ/mol (16%) too strongly, which by itself makes the side with HF too high.", "smiles": "F + N[Si](N[SiH3])(N[SiH3])N[SiH3] >> F[Si](N[SiH3])(N[SiH3])N[SiH3] + N", "free_energy_at_25_C_kJ_per_mol": {"ωB97M-V": -90.6, "PBE0-D3(BJ)": -86.0, "r²SCAN-D4": -94.6, "LC-ωPBE-D3(BJ)": -86.3, "CCSD(T)": -90.5, "ωB97M-V in C-PCM": -92.6}, "energy_without_thermal_terms_by_ωB97M-V_kJ_per_mol": -89.8}, "other_saddles_or_held_points": {"about": "These are the structures' own B3LYP-D4 energies, with no thermal terms, above the reactants' complex. None is on the paths above.", "list": [{"between": ["the products' complex", "an adduct"], "is_a_saddle": true, "energy_kJ_per_mol": -3.8, "changing_bonds_ang": ["Si–N 3.04"]}, {"between": ["an adduct", "an adduct"], "is_a_saddle": true, "energy_kJ_per_mol": 17.8, "changing_bonds_ang": ["N–H 1.67", "O–H 1.04", "O–H 1.11", "O–H 1.34"]}, {"between": ["the products' complex", "intermediate 1"], "is_a_saddle": true, "energy_kJ_per_mol": 20.0, "changing_bonds_ang": ["Si–N 2.72"]}, {"between": ["intermediate 2", "an adduct"], "is_a_saddle": true, "energy_kJ_per_mol": 21.6, "changing_bonds_ang": ["Si–O 3.19"]}, {"between": ["the reactants' complex", "intermediate 2"], "is_a_saddle": true, "energy_kJ_per_mol": 41.6, "changing_bonds_ang": ["Si–F 2.67"]}]}, "starts_in_the_search": 10440, "series": ["Si–NH₂, with NH₂ or NHSiH₃ on the centre, in which what changes is the number of NHSiH₃ groups on the centre", "Si(NHSiH₃)₃–NH₂ with each etchant"], "structures_ang": {"the separate cluster": ["N -1.683 1.967 0.838", "Si -0.598 0.756 0.290", "N 0.693 1.296 -0.725", "Si 1.184 0.576 -2.216", "N 0.126 0.011 1.661", "Si 1.791 -0.418 1.836", "N -1.451 -0.433 -0.621", "Si -1.485 -2.130 -0.303", "H -1.323 2.717 1.427", "H -2.371 2.342 0.186", "H 1.184 2.150 -0.459", "H 2.419 1.266 -2.667", "H 1.474 -0.873 -2.068", "H 0.166 0.707 -3.294", "H -0.473 -0.176 2.466", "H 2.691 0.764 1.925", "H 2.274 -1.250 0.705", "H 1.926 -1.196 3.094", "H -2.026 -0.116 -1.403", "H -2.265 -2.776 -1.390", "H -2.129 -2.464 0.996", "H -0.123 -2.722 -0.276"], "the reactants' complex": ["Si 2.415 -0.967 -3.283", "N 1.019 -0.323 -2.470", "Si 0.765 -0.265 -0.792", "N 2.212 -0.551 0.052", "Si 2.490 -1.826 1.201", "N -0.482 -1.281 -0.266", "Si -1.167 -2.619 -1.131", "N 0.231 1.439 -0.381", "F -2.442 1.634 -1.251", "Cl -2.150 -0.786 2.554", "O -3.348 1.595 0.956", "O -1.940 3.536 2.197", "O -0.090 1.523 2.438", "H 2.121 -0.951 -4.736", "H 3.630 -0.153 -3.022", "H 2.702 -2.356 -2.850", "H 0.264 -0.002 -3.079", "H 2.994 0.091 -0.093", "H 2.189 -3.154 0.612", "H 1.658 -1.672 2.421", "H 3.921 -1.766 1.580", "H -0.931 -1.090 0.644", "H -0.098 -3.408 -1.791", "H -2.128 -2.194 -2.182", "H -1.885 -3.471 -0.154", "H 0.891 2.154 -0.708", "H -0.699 1.655 -0.793", "H -2.855 1.600 -0.283", "H 0.680 1.413 3.017", "H -2.920 2.357 1.434", "H -3.024 0.788 1.436", "H -2.296 3.833 3.049", "H -1.199 2.925 2.422", "H -0.668 0.735 2.596", "H 0.140 1.554 0.656"], "saddle 1": ["Si -1.034 3.088 1.263", "N -0.076 2.441 -0.032", "Si 0.080 0.879 -0.710", "N -1.152 0.117 -1.615", "Si -2.594 -0.737 -1.168", "N 1.066 -0.153 0.217", "Si 2.104 0.252 1.532", "N 1.208 1.300 -2.151", "F -1.627 0.511 0.977", "Cl 1.272 -3.294 -0.909", "O -0.067 -3.202 1.900", "O 1.773 -1.256 -3.260", "O -1.256 -1.034 2.699", "H -2.496 3.066 1.016", "H -0.750 2.487 2.587", "H -0.631 4.521 1.339", "H 0.474 3.161 -0.502", "H -0.995 0.111 -2.623", "H -2.369 -1.817 -0.179", "H -3.051 -1.384 -2.430", "H -3.708 0.126 -0.706", "H 1.098 -1.135 -0.088", "H 2.929 1.451 1.228", "H 3.001 -0.905 1.778", "H 1.366 0.543 2.791", "H 1.492 0.417 -2.633", "H 2.073 1.758 -1.841", "H 2.685 -1.399 -3.553", "H -0.781 -1.865 2.359", "H 0.327 -3.217 0.992", "H -0.679 -3.954 1.923", "H 1.636 -1.912 -2.535", "H 0.784 1.915 -2.855", "H -0.684 -0.641 3.378", "H -1.418 -0.238 1.811"], "intermediate 1": ["Si 2.316 -1.685 2.974", "N 0.883 -1.866 2.026", "Si 0.258 -0.736 0.870", "N -0.964 0.448 1.403", "Si -0.535 1.793 2.448", "N 0.767 -0.707 -0.787", "Si 2.174 0.080 -1.402", "N -1.203 -2.002 0.392", "F 1.519 0.395 1.272", "Cl -2.952 -0.923 -2.280", "O -2.094 1.503 -0.748", "O -0.491 2.572 -2.394", "O -0.718 0.453 -4.052", "H 3.547 -1.511 2.159", "H 2.258 -0.554 3.934", "H 2.471 -2.939 3.761", "H 0.407 -2.758 2.148", "H -1.843 0.024 1.711", "H 0.192 2.832 1.685", "H 0.257 1.400 3.637", "H -1.818 2.373 2.923", "H 0.237 -1.230 -1.481", "H 2.286 -0.282 -2.840", "H 2.108 1.566 -1.325", "H 3.429 -0.337 -0.729", "H -1.814 -2.228 1.184", "H -1.815 -1.656 -0.367", "H -1.098 0.651 -4.922", "H -0.823 -2.895 0.061", "H -1.595 1.113 0.086", "H -0.492 1.853 -3.083", "H -1.405 1.976 -1.370", "H 0.418 2.608 -2.054", "H -2.442 0.706 -1.266", "H -1.426 -0.037 -3.572"], "saddle 2": ["Si 2.285 -1.663 2.998", "N 0.859 -1.850 2.037", "Si 0.266 -0.751 0.841", "N -0.977 0.456 1.352", "Si -0.509 1.826 2.378", "N 0.770 -0.726 -0.812", "Si 2.183 0.049 -1.434", "N -1.196 -2.012 0.377", "F 1.518 0.385 1.239", "Cl -2.870 -1.011 -2.324", "O -2.129 1.437 -0.684", "O -0.511 2.627 -2.327", "O -0.709 0.529 -4.044", "H 3.524 -1.518 2.191", "H 2.224 -0.510 3.932", "H 2.415 -2.901 3.812", "H 0.377 -2.736 2.170", "H -1.806 0.005 1.754", "H 0.224 2.822 1.570", "H 0.281 1.415 3.558", "H -1.781 2.430 2.847", "H 0.234 -1.246 -1.504", "H 2.289 -0.325 -2.868", "H 2.126 1.535 -1.362", "H 3.433 -0.378 -0.757", "H -1.818 -2.221 1.164", "H -1.797 -1.680 -0.399", "H -1.105 0.747 -4.901", "H -0.815 -2.913 0.069", "H -1.569 0.999 0.220", "H -0.503 1.919 -3.024", "H -1.470 1.941 -1.277", "H 0.397 2.663 -1.986", "H -2.445 0.658 -1.231", "H -1.395 -0.003 -3.576"], "intermediate 2": ["Si 1.229 -0.657 -3.741", "N 0.711 0.338 -2.418", "Si 0.719 -0.071 -0.748", "N -0.890 -0.732 -0.078", "Si -1.458 -2.368 -0.605", "N 2.004 0.027 0.392", "Si 3.128 -1.228 0.797", "N 0.106 1.721 -0.264", "F 1.172 -1.698 -1.133", "Cl -3.094 1.372 -0.999", "O -0.558 1.949 2.590", "O -0.655 -0.767 2.738", "O -3.136 2.468 1.927", "H 1.140 0.185 -4.962", "H 0.375 -1.853 -3.944", "H 2.632 -1.121 -3.599", "H -0.814 -0.747 0.973", "H -1.663 -0.056 -0.283", "H -1.402 -2.437 -2.075", "H -0.636 -3.392 0.062", "H -2.860 -2.453 -0.138", "H 2.124 0.890 0.919", "H 2.471 -2.435 1.361", "H 4.031 -0.668 1.837", "H 3.963 -1.659 -0.352", "H -0.014 1.852 0.756", "H -0.810 1.945 -0.687", "H -0.546 0.212 2.827", "H -1.507 2.193 2.434", "H 0.208 -1.140 2.973", "H -0.228 2.559 3.267", "H 0.446 1.284 -2.684", "H 0.767 2.439 -0.577", "H -3.181 2.112 1.006", "H -3.772 1.936 2.430"], "saddle 3": ["Si 1.118 2.403 -2.338", "N 0.752 1.659 -0.818", "Si 1.099 0.116 -0.240", "N 2.090 -0.964 -1.079", "Si 3.674 -1.539 -0.631", "N -0.347 -0.605 0.594", "Si -0.389 -2.410 0.839", "N -0.542 -0.664 -2.341", "F 1.987 0.310 1.127", "Cl -3.202 0.394 -0.375", "O -1.408 2.696 1.012", "O -3.460 -0.171 2.722", "O -0.903 0.705 2.999", "H 2.166 1.600 -3.010", "H -0.071 2.478 -3.227", "H 1.608 3.787 -2.122", "H 0.102 2.186 -0.212", "H 1.739 -1.295 -1.975", "H 3.636 -2.316 0.632", "H 4.633 -0.421 -0.453", "H 4.134 -2.414 -1.734", "H -1.239 -0.310 0.125", "H 0.871 -2.764 1.518", "H -1.568 -2.666 1.687", "H -0.511 -3.040 -0.486", "H -0.767 -1.655 -2.455", "H -0.205 -0.347 -3.252", "H -2.035 2.099 0.553", "H -1.433 -0.186 -2.175", "H -1.147 2.183 1.803", "H -3.487 -0.003 1.750", "H -4.155 0.395 3.092", "H -0.426 -0.153 1.545", "H -1.839 0.390 3.076", "H -0.477 0.523 3.850"], "the products' complex": ["Si -0.229 1.067 -2.619", "N 0.006 0.461 -1.016", "Si -0.461 1.133 0.476", "N 0.009 2.767 0.618", "Si 1.465 3.510 0.038", "N 0.095 0.212 1.791", "Si 1.048 0.765 3.124", "N -1.855 -2.574 -2.117", "F -2.101 1.150 0.535", "Cl 1.202 -2.709 -1.100", "O 3.328 -0.681 0.212", "O -0.624 -2.691 1.454", "O -2.932 -1.711 0.312", "H -0.981 0.099 -3.461", "H -0.999 2.329 -2.520", "H 1.062 1.339 -3.302", "H 0.456 -0.463 -0.960", "H -0.629 3.382 1.127", "H 1.280 4.186 -1.274", "H 2.494 2.457 -0.131", "H 1.930 4.523 1.017", "H -1.994 -1.936 -2.909", "H 1.440 -0.427 3.916", "H 2.273 1.474 2.674", "H 0.306 1.700 4.011", "H -0.011 -2.816 0.692", "H -0.837 -2.662 -1.912", "H -2.338 -2.198 -1.260", "H -2.239 -3.494 -2.358", "H 2.936 0.202 0.127", "H -2.164 -2.062 0.824", "H -0.585 -3.515 1.962", "H -0.135 -0.789 1.801", "H -2.878 -0.745 0.409", "H 2.660 -1.281 -0.182"]}, "run_times": ["search by a learned potential (OrbMol-v2) plus a model of solvation (35 atoms): 918 s on 32 vCPUs (Intel Xeon).", "convergence of saddles, with the descents to their ends, by B3LYP-D4 in C-PCM water, in PySCF, 8 runs (35 atoms): 706 to 1,826 s each on 16 vCPUs (AMD EPYC).", "relaxation of the lowest candidates by B3LYP-D4 in C-PCM water, in PySCF, 4 runs (35 atoms): 451 to 960 s each on 16 vCPUs (AMD EPYC).", "vibrations by B3LYP-D4 in C-PCM water, in PySCF, 7 runs (35 atoms): 1,038 to 1,546 s each on 32 vCPUs (AMD EPYC, Intel Xeon).", "def2-TZVPD single points in PySCF, in four functionals in SMD water, and in ωB97M-V also in C-PCM and a vacuum, 11 runs (35 atoms): 820 to 1,283 s each on 8 vCPUs (AMD EPYC, Intel Xeon).", "search by a learned potential (OrbMol-v2) plus a model of solvation, 3 runs (13 to 22 atoms): 217 to 445 s each on 16 vCPUs (AMD EPYC, Intel Xeon).", "relaxation of the lowest candidates by B3LYP-D4 in C-PCM water, in PySCF, 2 runs (20 to 22 atoms): 279 to 413 s each on 8 vCPUs (AMD EPYC).", "vibrations by B3LYP-D4 in C-PCM water, in PySCF, 2 runs (20 to 22 atoms): 279 to 444 s each on 16 vCPUs (AMD EPYC).", "relaxation of the lowest candidates by B3LYP-D4 in C-PCM water, in PySCF, 3 runs (2 to 13 atoms): 12 to 258 s each on 4 vCPUs (AMD EPYC, Intel Xeon).", "vibrations by B3LYP-D4 in C-PCM water, in PySCF, 3 runs (2 to 13 atoms): 7 to 166 s each on 4 vCPUs (AMD EPYC).", "search by a learned potential (OrbMol-v2) plus a model of solvation, 2 runs (2 to 4 atoms): 11 to 14 s each on 4 vCPUs (AMD EPYC).", "def2-TZVPD single points in PySCF, in four functionals in SMD water, and in ωB97M-V also in C-PCM and a vacuum, 5 runs (2 to 22 atoms): 11 to 417 s each on 4 vCPUs (AMD EPYC)."]}